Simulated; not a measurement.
{"material": "amorphous Ge₄₀S₂₁Te₂₁Se₁₈", "nominal_atomic_percent": {"Ge": 40.0, "S": 21.0, "Se": 18.0, "Te": 21.0}, "how_its_cells_were_made": "A learned potential (a NEP) cooled 6 melts of about 100 atoms (starting temperature 1200 K) at 0.7 K/ps, under 0.3 GPa, and another, PET-MAD, annealed them. VASP, in r²SCAN+rVV10 without spin, then relaxed each glass's atoms and volume at 0 K. The melts were cooled under a load, which was chosen to bring six trial glasses near their measured densities. So fast a quench leaves more disorder than a real glass has, and the composition may really crystallise or unmix.", "cell": "Number 1 of 6. One cell's values scatter about the glass's.", "atoms_in_the_cell": {"Ge": 40, "S": 21, "Se": 18, "Te": 21}, "structure": {"method": "A learned potential's quench, last relaxed in r²SCAN+rVV10 by our DFT code.", "cubic_cell_side_angstrom": 14.248, "positions_angstrom": {"Ge": [[5.97, 2.29, 7.06], [4.78, 12.22, 8.29], [7.68, 9.62, 9.02], [13.06, 5.51, 2.68], [1.12, 1.67, 10.23], [12.74, 3.0, 13.54], [3.01, 11.21, 1.39], [3.69, 8.68, 5.22], [11.35, 3.52, 4.6], [3.62, 8.19, 7.63], [9.54, 12.52, 12.14], [0.24, 6.85, 6.22], [13.99, 9.49, 9.2], [9.22, 1.49, 12.13], [8.36, 7.42, 6.41], [8.88, 1.15, 5.0], [1.76, 3.52, 11.75], [11.36, 9.37, 12.05], [4.51, 4.38, 7.5], [10.2, 2.27, 1.58], [6.66, 8.69, 1.35], [4.31, 14.24, 0.72], [13.69, 11.76, 1.98], [3.81, 3.7, 0.88], [3.77, 4.92, 11.19], [13.24, 2.21, 9.13], [13.6, 9.78, 13.52], [1.89, 12.42, 10.32], [6.57, 6.09, 4.63], [8.31, 13.81, 8.63], [4.34, 2.49, 4.07], [13.82, 13.58, 6.87], [8.13, 9.41, 13.76], [5.37, 7.32, 12.58], [5.26, 10.69, 2.23], [1.39, 2.23, 6.81], [10.75, 6.86, 5.59], [0.62, 5.65, 13.75], [0.69, 8.49, 2.59], [10.93, 8.43, 8.85]], "S": [[0.61, 0.68, 5.39], [9.99, 4.08, 2.92], [13.46, 3.69, 3.86], [12.45, 0.21, 8.42], [4.02, 12.88, 10.46], [2.44, 1.13, 8.48], [1.06, 3.19, 13.9], [11.07, 1.48, 5.43], [2.96, 4.46, 9.1], [5.52, 6.94, 0.54], [6.95, 11.94, 9.2], [13.94, 3.5, 7.44], [3.27, 7.04, 11.79], [11.6, 6.97, 3.45], [13.62, 12.05, 14.03], [0.92, 6.26, 2.7], [3.03, 12.71, 13.97], [10.99, 4.77, 6.38], [4.82, 0.98, 5.62], [12.41, 7.87, 10.57], [8.36, 9.66, 6.79]], "Se": [[0.64, 14.01, 11.53], [11.12, 0.09, 12.15], [12.83, 9.51, 2.24], [1.56, 12.11, 3.04], [6.24, 1.11, 9.04], [0.22, 5.28, 11.28], [12.43, 5.38, 0.35], [12.41, 8.24, 6.77], [5.41, 6.55, 7.78], [9.59, 7.8, 12.79], [4.2, 6.85, 3.88], [4.37, 9.78, 9.13], [9.3, 3.22, 13.82], [12.39, 1.51, 1.27], [1.38, 7.52, 8.39], [7.88, 3.15, 5.95], [8.77, 0.7, 2.62], [12.52, 12.01, 5.6]], "Te": [[8.13, 7.71, 3.15], [1.22, 10.1, 11.39], [6.04, 3.72, 2.65], [6.29, 13.05, 1.9], [1.11, 9.24, 5.06], [9.11, 2.79, 9.84], [5.09, 10.8, 4.82], [6.08, 9.79, 12.14], [8.15, 13.18, 5.96], [7.34, 13.96, 12.16], [9.14, 6.54, 8.84], [2.22, 8.9, 0.55], [9.6, 11.38, 0.29], [10.22, 10.91, 10.03], [2.67, 1.53, 2.32], [11.59, 3.85, 10.29], [6.34, 5.09, 11.56], [4.85, 1.9, 13.34], [12.09, 13.22, 3.4], [2.7, 4.19, 5.47], [1.33, 11.87, 7.81]]}}, "density": {"method": "The volume that VASP's r²SCAN+rVV10 gave after the learned potential's quench.", "known_error": "It was about 4% under the measured density in 32 chalcogenide glasses and films.", "g_per_cm3": 4.41}, "thermal_conductivity": {"method": "Calculated by the harmonic theory of Allen and Feldman, in r²SCAN+rVV10 without spin, by our plane-wave PAW DFT code. That relaxed the cell's atoms again at its volume, to 0.003 eV/Å, and found its force constants by perturbation theory, at 300 eV and Γ. They were interpolated to 4×4×4 wavevectors, with the long-ranged forces of the Born charges. A mode's diffusivity sums its couplings to the others by the heat flux, and we gave that sum's delta function a Gaussian's standard deviation of 0.44 meV, which is four spacings of the lower half of the modes. The modes have Bose–Einstein statistics, and the structure is frozen at every temperature. Anharmonicity, the long free paths of sound waves, any electrons' heat and a film's interfaces are left out.", "known_error": "It usually reads low, and it failed its check on changes. For about 35 chalcogenide glasses and films at room temperature, it gave a median of about 0.75 of the measured value, and 0.6 to 1.15 for eight in ten. Most bulk selenides read about 0.7, as did Ge₂Sb₂Te₅, the best-measured film, while one laboratory's films and two Te-rich glasses mostly read high. It followed the changes among bulk Ge–Ga–Se glasses, but among like tellurides it did worse than assuming none. Other temperatures are unchecked, and many such glasses soften or crystallise below 600 K.", "at_300_k_w_per_m_k": 0.168, "along_x_y_and_z_at_300_k_w_per_m_k": [0.164, 0.161, 0.179], "by_temperature_w_per_m_k": {"100 K": 0.15, "150 K": 0.16, "200 K": 0.164, "250 K": 0.167, "300 K": 0.168, "400 K": 0.169, "500 K": 0.17, "600 K": 0.17}}, "dielectric_response": {"method": "Perturbation theory in r²SCAN+rVV10 by our DFT code, on one shifted k-point, with the ions' part from the harmonic modes at Γ. One soft mode can dominate that part in a cell.", "known_error": "These weren't checked against measurements, and defect levels in a quenched cell's gap can inflate them. In 99 chalcogenide cells the electronic constant was a median 6% above that of a method in VASP, and the static one 9%. In this cell, the program warned that the k-points may be too few for this response.", "electronic_dielectric_constant": 9.71, "static_dielectric_constant": 18.0, "mean_born_charges_e": {"Ge": 2.27, "S": -1.91, "Se": -1.77, "Te": -0.88}}, "run_times": ["r²SCAN+rVV10 relaxation, perturbation theory with a field and Allen–Feldman sums in our DFT code (100 atoms): 862 s on 16 vCPUs (AMD EPYC)."]}